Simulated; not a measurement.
{"formula": "MgZr2Zn2", "space_group": "P4/mbm", "property": "orbital make-up of the electronic states", "method": {"name": "r²SCAN, with Löwdin's projections of the states", "program": "our DFT code", "known_error": "In our tests on 61 crystals, our DFT code and VASP agreed within 0.05 eV on a centre and 1 point on a share nine times in ten, but another choice of orbitals often changes a share by 10 to 60% of itself, and typically moves a centre by 0.1 eV, or by 0.3 for an early metal's d and 0.7 for a metal's p."}, "notes": ["Our DFT code projects the states on free atoms' orbitals, made orthogonal by Löwdin's method, and our own script averages over energy, so counts and shares are approximate.", "A shell's centre is the mean energy of the middle 80% of its filled states, over all its element's atoms, and its marks are the means around their 10% and 90% points. Its count includes its share of the bonds, so a formally empty shell has one too.", "In our tests against measurement (in arXiv:1505.05245 and arXiv:2007.11150), r²SCAN put the d states of Zn and Cd 1.6 to 3.2 eV too high.", "Energies are from the Fermi level, and states are counted down to −17 eV. A shell may have gaps between its marks, so its centre is a mean and needn't be a level. Weight in a distant band can pull a mark far out, and the centre too.", "Densities of states are of both spins, and are converged to about 5%, except beside narrow peaks and in dips. Those at the Fermi level are averaged over about 0.1 eV, so beside a steep edge they take in its tail.", "The rest of the states lies in shells that aren't named, such as most elements' outer s, or in no orbital, as between the atoms. Most metals' empty p shells aren't projected on, so their neighbours' counts and shares take in part of that weight."], "structure": {"cell": {"a": 7.404, "c": 3.498}, "sites": [["Mg", "2a", 0, 0, 0], ["Zr", "4h", 0.1733, 0.6733, 0.5], ["Zn", "4g", 0.376, 0.876, 0]], "relaxed_in": "r²SCAN", "starting_structure": "a calculated one from the Alexandria database"}, "values": {"filled_shells": {"Zr 4d": {"electrons_per_atom": 3.6, "centre_eV": -1.4, "lower_mark_eV": -4.5, "upper_mark_eV": -0.2}, "Zn 3d": {"electrons_per_atom": 9.9, "centre_eV": -7.25, "lower_mark_eV": -7.5, "upper_mark_eV": -7.0}}, "states_at_the_fermi_level_per_eV_per_atom": 0.56, "mean_states_per_eV_per_atom_in_ranges_from_the_fermi_level": {"−1.5 to 0 eV": 0.84, "−0.3 to 0 eV": 0.82, "0 to 0.3 eV": 0.56, "0 to 1.5 eV": 0.67}, "shares_at_the_fermi_level_percent": {"Zr 4d": 73, "Zn 3d": 1, "the rest": 26}, "states_at_the_fermi_level_per_eV_per_atom_of_its_element": {"Zr 4d": 1.02, "Zn 3d": 0.018}}, "ground_state": {"method": "r²SCAN", "program": "our DFT code", "energy_above_hull_meV_per_atom": 27, "magnetic_order": "none"}, "notes_on_the_results": {"notes": ["Within 1.5 eV of the Fermi level the density of states, per eV and atom and averaged over about 0.1 eV, is highest (1.32) at the upper end of that range. Within 1.5 eV of the Fermi level it is lowest (0.22) at +0.70 eV."]}, "run_times": {"this_property": ["Our DFT code, r²SCAN single point with density of states (10 atoms, 250 k-points, 1,539-point k-mesh for the density of states): 15 s on 16 vCPUs (AMD EPYC)."]}}